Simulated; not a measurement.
{"formula": "Tb5Au2Sb", "space_group": "I4/mcm", "property": "orbital make-up of the electronic states", "method": {"name": "r²SCAN, with Löwdin's projections of the states", "program": "our DFT code", "known_error": "In our tests on 61 crystals, our DFT code and VASP agreed within 0.05 eV on a centre and 1 point on a share nine times in ten, but another choice of orbitals often changes a share by 10 to 60% of itself, and typically moves a centre by 0.1 eV, or by 0.3 for an early metal's d and 0.7 for a metal's p."}, "notes": ["Our DFT code projects the states on free atoms' orbitals, made orthogonal by Löwdin's method, and our own script averages over energy, so counts and shares are approximate.", "A shell's centre is the mean energy of the middle 80% of its filled states, over all its element's atoms, and its marks are the means around their 10% and 90% points. Its count includes its share of the bonds, so a formally empty shell has one too.", "Energies are from the Fermi level, and states are counted down to −12 eV, or −17 for Tb 5d, Sb 5s and Sb 5p. A shell may have gaps between its marks, so its centre is a mean and needn't be a level. Weight in a distant band can pull a mark far out, and the centre too.", "Densities of states are of both spins, and are converged to about 5%, except beside narrow peaks and in dips. Those at the Fermi level are averaged over about 0.1 eV, so beside a steep edge they take in its tail.", "The rest of the states lies in shells that aren't named, such as most elements' outer s, or in no orbital, as between the atoms. Most metals' empty p shells aren't projected on, so their neighbours' counts and shares take in part of that weight.", "The d shell of Tb is wide enough to take in part of the neighbours' states, so its weight in the filled states and at the Fermi level can be too high.", "These states are calculated without spin–orbit coupling, which would split Au 5d and Sb 5p.", "The remaining notes are on the crystal's structure and ground state.", "Tb is calculated as trivalent, with its 4f electrons held in the core, so their moment and levels are left out. Its PAW file is pslibrary's, regenerated with an added f projector that was set by agreement with VASP.", "The ground state's values with spin–orbit coupling are our DFT code's without it, plus the changes that VASP finds in r²SCAN, since our DFT code can't add it with our PAW files that hold 4f electrons in the core."], "values": {"filled_shells": {"Tb 5d": {"electrons_per_atom": 2.2, "centre_eV": -1.91, "lower_mark_eV": -5.4, "upper_mark_eV": -0.2}, "Au 5d": {"electrons_per_atom": 9.5, "centre_eV": -5.21, "lower_mark_eV": -5.7, "upper_mark_eV": -4.7}, "Sb 5s": {"electrons_per_atom": 1.5, "centre_eV": -9.78, "lower_mark_eV": -9.9, "upper_mark_eV": -8.2}, "Sb 5p": {"electrons_per_atom": 3.8, "centre_eV": -3.02, "lower_mark_eV": -4.1, "upper_mark_eV": -1.4}}, "states_at_the_fermi_level_per_eV_per_atom": 0.78, "mean_states_per_eV_per_atom_in_ranges_from_the_fermi_level": {"−1.5 to 0 eV": 0.73, "−0.3 to 0 eV": 0.82, "0 to 0.3 eV": 0.6, "0 to 1.5 eV": 0.98}, "shares_at_the_fermi_level_percent": {"Tb 5d": 72, "Sb 5p": 3, "Au 5d": 3, "the rest": 22}, "states_at_the_fermi_level_per_eV_per_atom_of_its_element": {"Tb 5d": 0.9, "Au 5d": 0.08, "Sb 5s": 0.019, "Sb 5p": 0.16}}, "structure": {"cell": {"a": 8.084, "c": 13.001}, "sites": [["Tb", "4c", 0, 0, 0], ["Tb", "16l", 0.1556, 0.6556, 0.1421], ["Au", "8h", 0.3633, 0.8633, 0], ["Sb", "4a", 0, 0, 0.25]], "relaxed_in": "r²SCAN", "starting_structure": "a calculated one from the Materials Project"}, "ground_state": {"method": "r²SCAN", "program": "our DFT code", "energy_above_hull_meV_per_atom": 12, "magnetic_order_without_4f_moments": "none"}, "notes_on_the_results": {"notes": ["Within 1.5 eV of the Fermi level the density of states, per eV and atom and averaged over about 0.1 eV, is highest (1.49) at +0.70 eV. It stays above half of that from +0.48 to +1.23 eV. Within 1.5 eV of the Fermi level it is lowest (0.44) at −0.90 eV."]}, "run_times": {"this_property": ["Our DFT code, r²SCAN single point with density of states (16 atoms, 6×6×6 k-mesh, 10×10×10 k-mesh for the density of states): 51 s on 16 vCPUs (AMD EPYC)."]}}